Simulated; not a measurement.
{"formula": "CaLaPd2Zn2", "space_group": "P-3m1", "property": "plasma frequency and Fermi velocity", "method": {"name": "r²SCAN", "program": "The DFT code and BoltzTraP2 26.3.1", "known_error": "In our tests on 28 metals, its plasma frequencies missed the measured ones by 13% in the median and were mostly too high, most of all in the magnets Fe and FeSn, at 1.7 and 2.6 times the measured."}, "notes": ["BoltzTraP2 interpolated the bands from 1325 irreducible k-points. The sums over the Fermi surface are at 300 K, without spin–orbit coupling. The plasma frequency is Drude's, unscreened. All electrons are taken to have one mean free path λ, which isn't calculated. Correlations that make electrons heavier are left out."], "structure": {"cell": {"a": 4.414, "c": 7.768}, "sites": [["Ca", "1a", 0, 0, 0], ["La", "1b", 0, 0, 0.5], ["Pd", "2d", "1/3", "2/3", 0.2519], ["Zn", "2d", "1/3", "2/3", 0.7646]], "relaxed_in": "r²SCAN", "starting_structure": "a calculated one from the Alexandria database"}, "values": {"plasma_frequency_eV": 4.31, "rms_fermi_velocity_1e5_m_per_s": 4.46, "resistivity_times_mean_free_path_1e-16_ohm_m2": 13.7, "lowest_plasma_frequency_eV": 3.19, "highest_plasma_frequency_eV": 4.77, "resistivity_times_mean_free_path_along_best_axis_1e-16_ohm_m2": 11.6, "resistivity_times_mean_free_path_along_worst_axis_1e-16_ohm_m2": 21.0}, "ground_state": {"method": "r²SCAN", "program": "dft", "energy_above_hull_meV_per_atom": 38, "magnetic_order": "none"}, "notes_on_the_results": {"notes": ["The plasma frequency is 4.77 eV in the ab plane and 3.19 along c, with a root mean square of 4.31. On their own k-mesh, these sums have 0.78 states per eV and atom at the Fermi level.", "The resistivity times λ is 11.6 × 10⁻¹⁶ Ω m² in the ab plane and 21.0 along c, with a harmonic mean of 13.7."]}, "run_times": {"this_property": ["r²SCAN single point with band energies, 2 runs (6 atoms, 375 k-points): 12 s (bands at 76 k-points) and 16 s (bands at 202 k-points) on 4 vCPUs (AMD EPYC).", "r²SCAN single point with band energies, 5 runs (6 atoms, 375 k-points): from 7 s (bands at 320 k-points) to 19 s (bands at 1,325 k-points) on 16 vCPUs (AMD EPYC), summing to 53 s.", "BoltzTraP2, band interpolation and Boltzmann transport, 4 runs (6 atoms, 6 bands): from 9 s (76 irreducible k-points) to 16 s (1,325 irreducible k-points) on 4 vCPUs (Intel Xeon), summing to 46 s.", "Together these used 19 vCPU-minutes."]}}